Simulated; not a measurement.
{"formula": "In2TiO5", "space_group": "Pnma", "property": "vacancy", "of": {"defect": "O vacancy", "site": ["O", "4c", 0.3464, 0.25, 0.4957], "charge": 0}, "method": {"name": "r²SCAN supercell, relaxed in a fixed cell", "program": "dft", "known_error": "In 25 pure metals the vacancy's energy was 0.3 eV from the measured one on average and up to 1.1 eV off, and O's in twelve oxides 0.8 eV and up to 1.9; no alloy or metallic compound was checked, and of magnetic compounds only two oxides, whose O vacancies were 0.3 and 0.9 eV too high."}, "notes": ["It is in a supercell of 128 atoms that repeats every 10.1 Å.", "In the compound the chemical potential of O is at most its element's, and wherever it is lower, the vacancy costs less by as much.", "Only the neutral defect was calculated, though in a crystal with a gap a charged one may cost less.", "An element's sites are numbered in the order in which the structure lists them.", "The remaining notes are on the crystal's structure and ground state.", "The gap in r²SCAN is typically 20 to 30% too narrow, by our tests."], "structure": {"cell": {"a": 7.277, "b": 3.5, "c": 14.955}, "sites": [["In", "4c", 0.0999, 0.25, 0.0835], ["In", "4c", 0.1725, 0.25, 0.7395], ["Ti", "4c", 0.1088, 0.25, 0.4222], ["O", "4c", 0.2411, 0.25, 0.3195], ["O", "4c", 0.3464, 0.25, 0.4957], ["O", "4c", 0.3714, 0.25, 0.1487], ["O", "4c", 0.4264, 0.25, 0.9545], ["O", "4c", 0.4391, 0.25, 0.6756]], "relaxed_in": "r²SCAN", "starting_structure": "a calculated one from the Materials Project"}, "values": {"formation_energy_with_its_atom_put_in_its_element_eV": 4.55, "the_same_with_no_atom_moved_eV": 5.0, "element_as": "O₂ molecules", "change_of_net_moment_muB": 0.0}, "ground_state": {"method": "r²SCAN", "program": "dft", "energy_above_hull_meV_per_atom": 0, "magnetic_order": "none"}, "notes_on_the_results": {"notes": ["Of the sites that DFT relaxed, the cheapest is O2.", "Relaxing moves the nearest atoms: 1 Ti by 0.22 Å outwards; 3 In by up to 0.16 Å inwards.", "The crystal's gap in r²SCAN is 2.75 eV, and the vacancy leaves 2.0 electrons in it, about 2.1 eV above the valence band.", "A learned potential (PET-OMat) gave DFT its first guesses, and found no other low minimum by pushing the atoms around this vacancy. From the undistorted crystal, DFT reached the same energy. Also relaxed: O3, 0.08 eV higher (its largest move is O's 0.24 Å and its highest filled level lies about 2.1 eV above the valence band); O4, 0.43 eV higher (its largest move is O's 0.17 Å and its highest filled level lies about 3.1 eV above the valence band); O1, 0.56 eV higher (its largest move is In's 0.17 Å and its highest filled level lies about 2.1 eV above the valence band). A further site was relaxed only with that potential, which puts O5 higher, though it can misrank them."]}, "run_times": {"this_property": ["The learned potential PET-OMat, relaxations of a supercell with a vacancy (127 atoms, 5 defect positions): 2.0 min on 16 vCPUs (AMD EPYC).", "r²SCAN relaxation in a fixed cell, 5 runs (127 atoms, 4 k-points): from 93 s (8 steps) to 5.1 min (9 steps) on 4 vCPUs, summing to 13 min.", "r²SCAN relaxation in a fixed cell (127 atoms, 4 k-points, spin-polarised, 4 steps): 5 s on one H100 GPU.", "r²SCAN relaxation in a fixed cell (128 atoms, 4 k-points, 5 steps): 35 s on 16 vCPUs (AMD EPYC).", "r²SCAN single point, 19 runs: from 19 s (32 atoms, 64 k-points) to 3.5 min (127 atoms, 4 k-points, spin-polarised) on 4 vCPUs, summing to 39 min.", "Together these used 4.2 vCPU-hours and 5 s of an H100.", "Its runs, timed or not, include those on the perfect crystal, but not any shared ones behind its element's energy."]}}